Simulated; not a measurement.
{"formula": "Hf2Fe7", "space_group": "C2/m", "property": "relaxed structure and formation energy", "method": {"name": "r²SCAN", "program": "dft", "known_error": "On magnetic metals in our tests, it missed measured formation enthalpies by 0.08 eV per atom and volumes by 2% on average. Its competing phases and elements may have used any of our builds. Put on one zero, their energies agreed within 0.13 meV per atom in nine of ten, but about one magnetic run in fifty ended in another state."}, "notes": ["A learned potential took the relaxation's first steps, and DFT finished it. No distortion of lower symmetry was looked for, except any that an order of spins or orbitals brings, so the crystal may be unstable against one.", "The values with spin–orbit coupling rest on a further run, with no atom moved and the spins started along c. All the others leave it out.", "The hull is built from a list of measured and predicted phases of these elements, in the same method. Most of those were relaxed by a learned potential and then loosely by DFT, which in a few left the potential's cell as it was.", "In our tests the cohesive energies of 22 transition metals missed by 0.4 eV per atom on average, and a compound carries its elements' errors in proportion.", "The states at the Fermi level are averaged over about 0.1 eV.", "A label such as Fe1 counts that element's sites, in the structure's order.", "Our list of phases has no other structure of this formula, so none was compared.", "r²SCAN puts the magnetic metals Cr, Fe and Co too low in energy beside many of their compounds, so one that has been made can seem unstable, most of all where that element is among its competing phases. In our tests, the formation energies of CoSb, Co₂P, Zr₂Co, HfCo₂, FeGe, FeSi and Cr₃Si lay about 0.1 to 0.2 eV per atom above measured ones, but those of Pt's alloys with Cr or Fe (CrPt₃, FePt, FePt₃ and Fe₃Pt) lay about as far below.", "r²SCAN can give a metal moments that are too large, or that the real one lacks, and can choose the wrong order."], "values": {"formation_energy_eV_per_atom": -0.142, "energy_above_hull_meV_per_atom": 32, "cohesive_energy_eV_per_atom": 5.18, "band_gap_eV": 0.0, "states_at_fermi_level_per_eV_per_atom": 0.54, "unenhanced_sommerfeld_coefficient_mJ_per_K2_per_mol_of_atoms": 1.27, "density_g_per_cm3": 10.07, "volume_Å3_per_atom": 13.71, "magnetic_order": "ferromagnetic", "kind_of_order_is_decided_in_this_method": true, "net_moment_μB_per_formula_unit": 15.67, "formation_energy_with_spin_orbit_eV_per_atom": -0.146, "band_gap_with_spin_orbit_eV": 0.0, "states_at_fermi_level_with_spin_orbit_per_eV_per_atom": 0.54, "dimensions_of_bonding": 3, "is_polar": false, "nearest_neighbours_Å": {"Fe–Fe": 2.41, "Hf–Fe": 2.83}, "neighbours": {"Hf": "14 Fe at 2.83 to 2.89 Å and 2 Hf at 3.15 and 3.39 Å", "Fe1": "8 Fe (4 at 2.42 and 4 at 2.53 Å) and 4 Hf at 2.88 Å [icosahedron]", "Fe2": "8 Fe at 2.41 to 2.54 Å and 4 Hf at 2.89 Å [icosahedron]", "Fe3": "8 Fe at 2.47 to 2.80 Å and 4 Hf (2 at 2.83, 1 at 2.86 and 1 at 2.88 Å)"}, "lowest_mixture_of_other_formulas": [{"formula": "HfFe5", "space_group": "F-43m", "share_of_atoms": 0.667, "formation_energy_eV_per_atom": -0.133, "structure_is_by_analogy": true}, {"formula": "HfFe2", "space_group": "Fd-3m", "share_of_atoms": 0.333, "formation_energy_eV_per_atom": -0.256, "structure_is_from": "the Materials Project"}], "energy_above_that_mixture_meV_per_atom": 32}, "structure": {"cell": {"a": 4.814, "b": 8.399, "c": 6.325, "beta": 105.26}, "sites": [["Hf", "4i", 0.4108, 0, 0.7418], ["Fe", "2a", 0, 0, 0], ["Fe", "4e", 0.25, 0.25, 0], ["Fe", "8j", 0.1206, 0.1652, 0.3465]], "relaxed_in": "r²SCAN", "before_relaxation": {"source": "a calculated one, made by putting other elements into a structure from the Materials Project or the Crystallography Open Database and relaxing it with the learned potential PET-OMat", "space_group": "C2/m", "cell": {"a": 4.768, "b": 8.306, "c": 6.244, "beta": 104.96}, "sites": [["Hf", "4i", 0.4083, 0, 0.7379], ["Fe", "2a", 0, 0, 0], ["Fe", "4e", 0.25, 0.25, 0], ["Fe", "8j", 0.1204, 0.1672, 0.3463]]}}, "notes_on_the_results": {"notes": ["The formation energy is relative to hcp Hf and ferromagnetic bcc Fe.", "The relaxed crystal is itself among the listed phases, one built by analogy with a form of Hf₂Ni₇."]}, "run_times": {"relaxation_and_ground_state": ["The learned potential PET-OMat, first guess at the structure, which DFT may not use (9 atoms): 8 s on 4 vCPUs (AMD EPYC).", "r²SCAN single point, 2 runs (9 atoms, spin-polarised): 46 s (100 k-points) and 91 s (320 k-points, light settings) on 4 vCPUs (Intel Xeon).", "r²SCAN single point, 5 runs (spin-polarised, light settings): from 39 s (9 atoms, 320 k-points) to 4.2 min (18 atoms, 160 k-points) on one H100 GPU, summing to 11 min.", "r²SCAN single point, 4 runs (spin-polarised, light settings): from 60 s to 11 min (both of those: 9 atoms, 320 k-points) on 16 vCPUs, summing to 22 min.", "r²SCAN relaxation (9 atoms, 360 k-points, spin-polarised, 6 steps): 4 s on one H100 GPU.", "r²SCAN relaxation (18 atoms, 192 k-points, spin-polarised, 6 steps): 42 s on 16 vCPUs (AMD EPYC).", "r²SCAN relaxation (18 atoms, 144 k-points, spin-polarised, 6 steps): 3.4 min on 4 vCPUs (AMD EPYC).", "r²SCAN single point, 6 runs: from 11 s (9 atoms, 320 k-points, light settings) to 77 s (18 atoms, 150 k-points, spin-polarised, light settings) on 4 vCPUs (Intel Xeon 6975P-C), summing to 4.0 min.", "r²SCAN single point, 4 runs (spin-polarised): from 7 s (9 atoms, 320 k-points, light settings) to 26 s (18 atoms, 384 k-points) on 16 vCPUs (AMD EPYC), summing to 48 s.", "r²SCAN single point, with its SCF unconverged, 6 runs (spin-polarised, light settings): from 3.8 min to 16 min (both of those: 18 atoms, 160 k-points) on 4 vCPUs, summing to 50 min.", "r²SCAN single point with band energies, 2 runs (9 atoms, 700 k-points, spin-polarised): 19 s (bands at 255 k-points) and 32 s (bands at 254 k-points) on 16 vCPUs (AMD EPYC).", "r²SCAN single point with density of states (9 atoms, 180 k-points, 1,440-point k-mesh for the density of states, spin-polarised): 24 s on 16 vCPUs (Intel Xeon).", "r²SCAN+SOC single point with density of states (9 atoms, 180 k-points, 1,440-point k-mesh for the density of states): 25 s on one H100 GPU.", "Together these used 11 vCPU-hours and 12 min of an H100."]}}